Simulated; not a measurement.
{"formula": "CaIrGe", "space_group": "P2_1/c", "property": "optical response and colour of a metal", "method": {"name": "r²SCAN", "program": "dft", "known_error": "In our tests on 21 metals, its reflectance near 633 nm missed the measured one by 4 percentage points in the median, but by 19 to 28 in copper, TiN and AuAl₂, and in an earlier test by 38 in VN."}, "notes": ["The spectrum is that of independent particles, without local fields or spin–orbit coupling. The free electrons' damping isn't calculated, but taken as 0.1 eV. The transitions between bands are smeared by 0.1 eV, and their lifetimes, which would smooth peaks and dips, are left out.", "A reflectance is a flat surface's at normal incidence, and the colour is that of its mirror reflection in daylight. They and ε are means over polarisations. The film is free-standing and has that mean ε, and the sunlight is AM1.5G. The sphere is far smaller than the wavelength, and a value for a range is a mean over photon energy. The dip is the lowest clear local minimum from 390 to 750 nm, and its place is only rough.", "The lowest plasmon is taken as the first energy at which ε₁ rises through zero with an ε₂ under 2, or under 5 if that zero is sharp. The strongest peak of energy loss can lie far higher. Over 8 eV ε₁ often grazes zero, so the plasmon can be many eV wide, and another zero could have counted. Its energy hasn't been tested against measurement."], "caution": "The crystal's structure or ground state is in some doubt; see the notes after the results.", "structure": {"cell": {"a": 5.932, "b": 5.705, "c": 7.776, "beta": 114.71}, "sites": [["Ca", "4e", 0.2066, 0.1291, 0.3868], ["Ir", "4e", 0.3919, 0.6071, 0.3061], ["Ge", "4e", 0.2263, 0.6305, 0.5397]], "relaxed_in": "r²SCAN", "starting_structure": "a calculated one from the Alexandria database"}, "values": {"unscreened_plasma_energy_of_free_electrons_eV": 2.55, "least_unscreened_plasma_energy_over_polarisations_eV": 1.88, "polarisation_of_plasmon_and_onset": "in the direction in which the crystal conducts best", "lowest_plasmon_eV": 14.32, "interband_onset_eV": null, "reflectance_percent": {"450 nm": 45, "550 nm": 43, "633 nm": 48, "650 nm": 49}, "permittivity_at_633_nm": {"ε1": 1.4, "ε2": 15}, "dip_in_reflectance": {"wavelength_nm": 520, "reflectance_percent": 42}, "interband_ε2": {"0.5 eV": 44, "0.75 eV": 39, "1 eV": 31, "1.25 eV": 21, "1.5 eV": 17, "2 eV": 14, "3 eV": 13, "5 eV": 6.2}, "colour_CIELAB": {"L*": 72, "a*": 4, "b*": -1, "C*": 5}, "sunlight_absorbed_by_an_opaque_piece_percent": 49, "daylight_through_a_10_nm_film_percent": 33, "width_of_hyperbolic_range_eV": 0.0, "absorption_of_a_small_sphere_in_water_um2_per_um3": {"400 to 700 nm": 16, "700 to 1350 nm": 6.5}, "mean_interband_ε2_from_800_to_2500_nm": 30}, "ground_state": {"method": "r²SCAN", "program": "dft", "energy_above_hull_meV_per_atom": 52, "magnetic_order": "none"}, "notes_on_the_results": {"notes": ["The free electrons' plasma energy is 2.55 eV (2.9 along b, 2.8 at 28° from a and 1.9 at 53° from c). The plasmon is given for light polarised in the direction in which the crystal conducts best. That polarisation's ε₁ first rises through zero at 0.57 eV, but with an ε₂ of 36 that is too damped to count as a plasmon. The lowest zero that is sharp, or has little loss, is the plasmon at 14.32 eV.", "For light polarised in the direction in which the crystal conducts best, the ε₂ of the transitions between bands is already over 1 at 0.3 eV, the lowest energy that is looked at, so no onset is given. A clear window, in which it stays under 1 just above the plasmon, is looked for only where the plasmon lies under 5 eV.", "At 633 nm, by axis, ε is −2.8 + 14i at 23° from c, 0.73 + 16i along b and 6.3 + 14i at 48° from a. Depending on the polarisation, the reflectance runs from 43 to 51%, a contrast of 8 points.", "The absorption of a small sphere of it in water has no strong, clear peak between 0.5 and 5 eV, but rises to 61 μm² per μm³ by 5 eV. The sphere's plasmon needs ε₁ near −3.5 and a small ε₂.", "From 5.51 eV to 7.53 eV, ε₁ is negative for one polarisation and positive for another, and that is the widest of several such stretches. But to count as hyperbolic it has to be larger in size than ε₂ in both, and no such range is 0.05 eV wide. Within that stretch it comes nearest at 5.80 eV, where ε is −0.65 + 5.8i at 25° from c and 1.0 + 5.2i along b.", "The remaining notes are on the crystal's structure and ground state.", "Another structure of this formula, one from Alexandria in space group P4/nmm, lies 28 meV per atom below the crystal."]}, "run_times": {"this_property": ["r²SCAN single point with independent-particle optics (12 atoms, 240 k-points, 193 bands, k·p interpolation between the k-points): 1.8 min on 16 vCPUs (Intel Xeon)."]}}